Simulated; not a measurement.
{"formula": "CoFeSb4O12", "space_group": "Cmmm", "property": "dielectric response", "method": {"name": "PBEsol+U (U = 3.32 eV on Co and 3.5 eV on Fe) perturbation theory, at 0 K", "program": "dft", "known_error": "In our tests of PBEsol on magnetic insulators, nearly all with a U, the electronic permittivity was typically 17% above the measured one (17 crystals, whose mean errors ran from 5 to 40%), and the static one typically 15% off, mostly too high, and at worst by about 43% (19, many measured at room temperature)."}, "notes": ["The values leave out spin–orbit coupling.", "The remaining notes are on the crystal's structure and ground state.", "In our tests on oxides, the gap in r²SCAN with a U missed measured ones by 0.5 eV on average, and was about as often too wide as too narrow.", "r²SCAN+U can choose the wrong magnetic order, or give one to a crystal that really has none."], "caution": "The crystal's structure or ground state is in some doubt; see the notes after the results.", "values": {"static_permittivity": null, "electronic_permittivity": null, "ionic_permittivity": null, "refractive_index": null, "principal_refractive_indices": null, "birefringence": null, "reflectance_below_the_gap": null, "electronic_polarisability_Å3_per_formula_unit": null, "static_permittivity_tensor": null, "electronic_permittivity_tensor": null, "born_charges_e": null, "infrared_active_frequencies_cm-1": null, "permittivity_that_each_adds": null, "other_optical_frequencies_cm-1": null, "highest_polar_longitudinal_frequency_cm-1": null}, "structure": {"cell": {"a": 6.613, "b": 6.622, "c": 9.358}, "sites": [["Co", "2a", 0, 0, 0], ["Fe", "2c", 0.5, 0, 0.5], ["Sb", "4k", 0, 0, 0.3315], ["Sb", "4l", 0, 0.5, 0.167], ["O", "4g", 0.3104, 0, 0], ["O", "4j", 0, 0.188, 0.5], ["O", "8n", 0, 0.1992, 0.1731], ["O", "8o", 0.3003, 0, 0.3251]], "relaxed_in": "r²SCAN+U (U = 2.3 eV on Co and 2.5 eV on Fe)", "starting_structure": "a guess, made by putting other elements into another crystal's structure, and relaxing or resizing it with learned potentials"}, "ground_state": {"method": "r²SCAN+U", "program": "dft", "energy_above_hull_meV_per_atom": 0, "magnetic_order": "antiferromagnetic"}, "notes_on_the_results": {"notes": ["No permittivity is given. In r²SCAN+U the gap is under 0.3 eV, so the crystal was relaxed again in PBEsol+U, with a U of 3.32 eV on Co and 3.5 eV on Fe. These results are for that crystal, and the structure that is given is the one from which it began. The new cell is 0.5% larger. In PBEsol+U the crystal has no gap, so it screens a steady field completely.", "The remaining notes are on the crystal's structure and ground state.", "The ground state's band edges weren't searched for again with spin–orbit coupling, so its gap with that may be too wide."]}, "run_times": {"this_property": ["PBEsol+U single point, 2 runs (36 atoms, 24 k-points, spin-polarised): 55 to 70 s each on 4 vCPUs (Intel Xeon).", "PBEsol+U single point (36 atoms, 224 k-points, spin-polarised): 2.3 min on 16 vCPUs (Intel Xeon).", "PBEsol+U search for the lowest filling of the orbitals (36 atoms, 6 k-points, spin-polarised, light settings): 2.1 min on 4 vCPUs (Intel Xeon).", "PBEsol+U relaxation (36 atoms, 90 k-points, spin-polarised, 6 steps): 81 s on 16 vCPUs (Intel Xeon).", "PBEsol+U single point with band energies (36 atoms, 224 k-points, bands at 175 k-points, spin-polarised): 7.1 min on 16 vCPUs (Intel Xeon).", "Together these used 3.1 vCPU-hours."]}}